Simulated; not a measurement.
{"formula": "KTbS2", "space_group": "R-3m", "property": "band gap", "method": {"name": "HSE06, without phonons or spin–orbit coupling", "program": "our DFT code", "known_error": "In our tests on six semiconductors with 4f electrons in the core, HSE06's gap was narrower than the measured one, mostly an edge of absorption, by 0.35 eV on average and by up to 0.6."}, "notes": ["Real 4f levels can lie within the gap, and absorb light below it.", "Coordinates of k are in the reciprocal axes of the conventional cell.", "The remaining notes are on the crystal's structure and ground state.", "Tb is calculated as trivalent, with its 4f electrons held in the core, so their moment and levels are left out. Its PAW file is pslibrary's, regenerated with an added f projector that was set by agreement with VASP."], "caution": "The crystal's structure or ground state is in some doubt; see the notes after the results.", "structure": {"cell": {"a": 4.037, "c": 21.801}, "sites": [["K", "3a", 0, 0, 0], ["Tb", "3b", 0, 0, 0.5], ["S", "6c", 0, 0, 0.2351]], "relaxed_in": "r²SCAN+rVV10", "starting_structure": "a measured one from the Crystallography Open Database"}, "values": {"band_gap_eV": 3.19, "gap_type": "indirect", "valence_top_at": "Γ", "conduction_bottom_at": "zone-boundary point k = (0, 0.5, 1)", "least_direct_gap_eV": 3.92, "least_direct_gap_at": "zone-boundary point k = (0, 0.5, 1)"}, "ground_state": {"method": "r²SCAN+rVV10", "program": "our DFT code", "energy_above_hull_meV_per_atom": 0, "band_gap_eV": 2.6, "magnetic_order_without_4f_moments": "none"}, "notes_on_the_results": {"notes": ["The remaining notes are on the crystal's structure and ground state.", "Learned potentials relaxed some other structures of this formula and put them higher, and DFT didn't calculate them, so one may still be lower."]}, "run_times": {"this_property": ["Our DFT code, HSE06 single point with band energies (4 atoms, 108 k-points, bands at 2 k-points): 22 s on 16 vCPUs (AMD EPYC)."]}}